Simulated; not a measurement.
{"formula": "Zn2Ga2Sn", "space_group": "I4/mmm", "property": "Bader charges", "method": {"name": "r²SCAN, with Bader's analysis of the density", "program": "our DFT code", "known_error": "In our tests on over 100 crystals, our DFT code's and VASP's mean charges of an element differed by 0.01 e in the median, and by about 0.3 e at most, in perchlorates, where our DFT code's match a calculation with all the electrons."}, "notes": ["A Bader charge is not an oxidation state: in a salt it's usually smaller, and in an alloy it also counts how the atoms share the space.", "Our own script averages the atoms' charges, and gives any maximum of the density on a bond between two like atoms of a non-metal or metalloid to those atoms.", "Electrons between the atoms, as in an electride, count as an atom's unless the density has a maximum there.", "The values leave out spin–orbit coupling.", "The remaining notes are on the crystal's structure and ground state.", "r²SCAN puts grey tin, the reference for Sn, about 0.1 eV per atom too far below white tin, the metal (against the real difference in Mehl et al., arXiv:2010.07168). So a metal's formation energy can be about 0.1 eV too high for each Sn atom, as our fit to measured intermetallics also finds, with a wide scatter. That changes its energy above the hull only where elemental Sn is a competing phase."], "structure": {"cell": {"a": 4.008, "c": 11.667}, "sites": [["Zn", "4e", 0, 0, 0.3953], ["Ga", "4d", 0, 0.5, 0.25], ["Sn", "2a", 0, 0, 0]], "relaxed_in": "r²SCAN", "starting_structure": "a calculated one from the Alexandria database"}, "values": {"mean_charges_e": {"Zn": -0.11, "Ga": -0.01, "Sn": 0.25}, "mean_basin_volumes_Å3": {"Zn": 16.2, "Ga": 17.9, "Sn": 25.4}}, "ground_state": {"method": "r²SCAN", "program": "our DFT code", "energy_above_hull_meV_per_atom": 117, "magnetic_order": "none"}, "run_times": {"this_property": ["Our DFT code, r²SCAN single point with Bader charges (5 atoms, 972 k-points): 12 s on 4 vCPUs (AMD EPYC)."]}}